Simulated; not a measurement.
{"formula": "Ba3S4I2", "space_group": "C2/c", "property": "point defect", "of": {"defect": "Se on I's site"}, "method": {"name": "r²SCAN+rVV10 supercell at one k-point, searched from several starting structures in PBEsol, corrected for its size, and set against HSE06's band edges", "program": "VASP 6.6.1, with our DFT code for the band edges and the permittivity, and pydefect 0.10.1 for the correction", "known_error": "Twenty-four acceptors' levels were 0.26 eV from measured ones on average, and mostly too deep, and localised holes were up to 0.8 eV too deep; formation energies were 0.5 eV off for Schottky and Frenkel pairs, nearly all in halides, and a like calculation of neutral oxygen vacancies was 0.8 eV off."}, "notes": ["Charges from +1 to −1 were calculated, in a supercell of 54 atoms whose images lie 10.1 Å apart. There, at one mean-value k-point, away from Γ, VASP relaxed eleven defect structures with PBEsol, and then, with r²SCAN+rVV10, the best at each charge that the defect held. A relaxation stops, often at its first step in the second functional, once it is predicted to gain under 4 meV more in the first or 8 meV in the second, and that gain is counted. One that runs out of steps may have up to 50 meV left. The size correction (after Kumagai and Oba) uses a static permittivity of 8.4 to 9.7 by axis.", "The remaining notes are on the crystal's structure and ground state.", "The gap in r²SCAN+rVV10 is typically 20 to 30% too narrow, by our tests."], "caution": "Some of these results are doubtful; see the notes after them.", "values": {"host_band_gap_eV": 3.25, "stable_charges": [1, 0, -1], "transition_levels": [{"charges": "+1/0", "above_valence_band_eV": 0.73, "below_conduction_band_eV": 2.52}, {"charges": "0/-1", "above_valence_band_eV": 0.85, "below_conduction_band_eV": 2.4, "kind": "hole localised at the defect"}], "formation_energy_with_fermi_level_at_valence_band_top_eV": {"+1": 0.19, "0": 0.92, "-1": 1.77}, "formation_energy_with_fermi_level_in_mid_gap_eV": 0.14, "growth_for_these_energies": {"chemical_potentials_from_elements_at_0_K_eV": {"Se": -0.16, "I": -0.9}, "in_equilibrium_with": ["solid BaS from the Materials Project", "solid BaS₃ from the Materials Project", "solid BaSeS₂ from OQMD"]}, "unpaired_electrons": {"+1": 0, "0": 1, "-1": 0}, "capture_of_a_carrier": {"charge_before": 0, "captures": "electron", "zero_phonon_line_eV": 2.4, "relaxation_energy_eV": 0.57, "mean_phonon_energy_meV": 16, "huang_rhys_factor": 36.5, "classical_barrier_to_nonradiative_capture_eV": 1.48, "emission_peak_if_radiative_eV": 1.83, "emission_width_at_300_K_eV": 0.41}}, "structure": {"cell": {"a": 14.568, "b": 10.126, "c": 8.216, "beta": 101.91}, "sites": [["Ba", "4e", 0, 0.1776, 0.25], ["Ba", "8f", 0.1725, 0.4114, 0.7408], ["S", "8f", 0.0335, 0.4078, 0.9959], ["S", "8f", 0.2014, 0.2901, 0.4001], ["I", "8f", 0.1328, 0.0983, 0.9239]], "relaxed_in": "r²SCAN+rVV10", "starting_structure": "a calculated one from the Open Quantum Materials Database"}, "ground_state": {"method": "r²SCAN+rVV10", "program": "our DFT code", "energy_above_hull_meV_per_atom": 0, "magnetic_order": "none"}, "notes_on_the_results": {"notes": ["Aligned by the mean electrostatic potential, HSE06's valence-band top lies 0.44 eV below r²SCAN+rVV10's, and its conduction-band bottom 0.33 eV above r²SCAN+rVV10's, whose gap is 2.48 eV with the supercell's settings. These values leave out spin–orbit coupling, which hardly changes the ground state's gap. Unless it is said below, a deep level stays put while those edges move, so its depth changes by that edge's shift.", "At the level (0/−1) the hole is localised on a single Se (one with 5 Ba neighbours). Its energy is taken from the orbital that it empties, in the distorted cell with that orbital filled, since r²SCAN would spread it out, and moves with the valence-band top from r²SCAN to HSE06.", "At a charge of −1, it has 5 Ba at 3.25 to 3.84 Å and 5 S at 3.56 to 4.25 Å, where I had 5 Ba at 3.52 to 3.88 Å and 5 S at 3.55 to 4.30 Å. At a charge of +1, it has 3 S at 2.26 to 4.18 Å and 3 Ba at 3.27 to 3.67 Å, where I had 5 Ba at 3.52 to 3.88 Å and 5 S at 3.55 to 4.30 Å (of which 2 Ba are now 3.89 to 5.01 Å away and 2 S are now 4.07 to 4.95 Å away), and lies 1.2 Å off the site. At a charge of 0 the defect has the localised hole. 78% of its orbital is on one Se. The Se's 5 bonds to Ba, of 3.25 to 3.84 Å, lengthen by between 0.11 and 0.32 Å.", "By these energies the crystal can't form from I₂ at 1000 K and 1 bar (−1.06 eV for I), so the growth that needs the least of that gas is taken, whether or not it is the best.", "At a charge of 0 the defect can capture an electron from the conduction-band bottom, which frees 2.40 eV. The atoms then move, by 5.5 amu^½ Å in mass-weighted distance, and give 0.57 eV to phonons, so the emission peaks at 1.83 eV. Of that relaxation, 0.19 eV is the correction for the cell's size, mostly for the ions' polarisation beyond it. The motion and its forces are only those within the cell. By the forces that set off that motion, the phonons' mean energy is 16 meV, and so the Huang–Rhys factor is 36. That makes the band 0.22 eV wide at half its height in the cold, and 0.41 eV at 300 K. The two states' parabolas cross 1.5 eV up, which is the classical barrier to capture without light. Any error in HSE06's gap passes into these energies. Stiff modes rule the phonons' mean energy, so the Huang–Rhys factor is a lower bound. The electron is taken from its band's edge, though by this method it first traps itself in this crystal, by 1.12 eV, which would lower the zero-phonon line by as much. In our tests in GaN, this method's emission peaks were 0.15 to 0.9 eV too low.", "By this method a hole also traps itself in the perfect crystal, by 0.36 eV, so no more than the rest of its depth binds it to the defect.", "With the Fermi level less than 1.48 eV below the conduction-band bottom its energy is below zero, so it would form until it had pushed the Fermi level back.", "The charge 0 is stable by only 0.06 eV, which is within this method's error, so it may not be stable at all. Only the nearest neighbours are listed, so longer bonds may be left out. HSE06 often makes so wide a gap too narrow, by a few tenths of an eV or, in the widest, by over 2 eV, so levels may lie further from one edge or both than is given, and one just inside the true gap may be missed. The edges' error also passes into the formation energies of charged states, and of those with a shallow or localised carrier."]}, "run_times": {"this_property": ["Our DFT code, r²SCAN single point (18 atoms, 18 k-points): 14 s on 4 vCPUs (AMD EPYC).", "Our DFT code, r²SCAN single point (18 atoms, 72 k-points): 11 s on 16 vCPUs (AMD EPYC).", "Our DFT code, r²SCAN single point with band energies, 3 runs (18 atoms, 18 k-points): from 10 s (bands at 17 k-points) to 17 s (bands at 68 k-points) on 16 vCPUs (AMD EPYC), summing to 41 s.", "Our DFT code, HSE06 single point with band energies (18 atoms, 18 k-points, bands at 2 k-points): 2.5 min on 32 vCPUs (AMD EPYC).", "Our DFT code, r²SCAN single point with band energies (18 atoms, 36 k-points, bands at 4 k-points): 23 s on 4 vCPUs (AMD EPYC).", "Our DFT code, r²SCAN DFPT Γ-point phonons, permittivity and Born charges with their ground state (18 atoms, 30 k-points, further k-points of its own for the field's response): 71 s on 16 vCPUs (AMD EPYC).", "pydefect, finite-size charge corrections, 25 runs: 2 to 4 s each on 4 vCPUs (AMD EPYC), summing to 74 s.", "Its runs, timed or not, include those on the perfect crystal, and any on an element, but not those behind its hull of competing phases."]}}